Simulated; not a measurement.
{"formula": "RbLa9Ir4O24", "space_group": "I4/m", "property": "altermagnetism and spin splitting", "method": {"name": "r²SCAN", "program": "dft", "known_error": "Its classing of a given order agreed with a second analysis for all 137 antiferromagnets in our tests, so it is as sure as the calculated order and structure."}, "notes": ["These values belong to the calculated collinear order, which may well not be the real one, and another order would have others.", "The values leave out spin–orbit coupling.", "The remaining notes are on the crystal's structure and ground state.", "The ground state's band edges weren't searched for again with spin–orbit coupling, so its gap with that may be too wide. The ground state's two gaps alone don't show whether spin–orbit coupling has inverted the bands.", "The magnetic orders were compared without spin–orbit coupling, which is strong on Ir, and can change which is lowest.", "r²SCAN can choose the wrong magnetic order, or give one to a crystal that really has none."], "caution": "Some of these results are doubtful; see the notes after them.", "structure": {"cell": {"a": 7.729, "c": 17.964}, "sites": [["Rb", "2a", 0, 0, 0], ["La", "2b", 0, 0, 0.5], ["La", "16i", 0.1824, 0.3161, 0.3552], ["Ir", "4c", 0, 0.5, 0], ["Ir", "4e", 0, 0, 0.2603], ["O", "4e", 0, 0, 0.1512], ["O", "4e", 0, 0, 0.3728], ["O", "8h", 0.2074, 0.633, 0], ["O", "16i", 0.0602, 0.7554, 0.2656], ["O", "16i", 0.0987, 0.3675, 0.0879]], "relaxed_in": "r²SCAN", "starting_structure": "a measured one from the Crystallography Open Database"}, "values": {"is_altermagnet": false, "largest_spin_moment_within_a_sphere_μB": 0.81, "best_other_order_less_best_altermagnet_meV_per_magnetic_atom": -0.4}, "ground_state": {"method": "r²SCAN", "program": "dft", "energy_above_hull_meV_per_atom": 0, "magnetic_order": "antiferromagnetic"}, "notes_on_the_results": {"notes": ["In the calculated order, spins are opposed in all of the Ir1–Ir1 pairs at 5.46 Å and in none of the Ir2–Ir2 pairs at 5.48 Å. An element's sites are numbered as they come in the structure. The real crystal's pattern can be another.", "It isn't an altermagnet, since a translation takes one spin's atoms to the other's, which makes the two spins' bands the same at every k-point. Of the orders that were searched, the best altermagnet lies within 1 meV per Ir of it, which is too close to rank. That compares the best order of each sort on the structure and k-points of the search's rougher runs, and so leaves out what each gains by relaxing.", "The remaining notes are on the crystal's structure and ground state.", "In its magnetic order, a distortion shifts atoms by up to 0.03 Å, which is averaged out in the structure that is given.", "Without a U, the gap in r²SCAN of a compound with moments on an open d shell can be several times too narrow.", "By the formula's charges, its Ir has four 5d electrons, and in an octahedron spin–orbit coupling usually leaves such an ion with no moment (J = 0). So the real crystal may well have no moments on Ir, and no order of them. In our tests K₂OsBr₆ and Ba₂YIrO₆ kept their moments even with the coupling, though both are really non-magnetic (Warzanowski et al., doi:10.1103/PhysRevB.108.125120, 2023; and Hammerath et al., arXiv:1707.06027, 2017)."]}}